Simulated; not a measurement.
{"formula": "C20H18N4NiO6", "space_group": "P-1", "property": "band gap", "method": {"name": "HSE06, without phonons or spin–orbit coupling", "program": "dft", "known_error": "In our tests on 44 magnetic insulators of 3d metals, HSE06 missed the measured gap, mostly an edge of absorption, by 0.7 eV on average, and was usually too wide."}, "notes": ["The least direct gap is taken within one spin.", "Excitations within a partly filled d shell can absorb light far below this gap.", "Coordinates of k are in the reciprocal axes of the conventional cell.", "The remaining notes are on the crystal's structure and ground state.", "r²SCAN+rVV10 can choose the wrong magnetic order, or give one to a crystal that really has none."], "caution": "The crystal's structure or ground state is in some doubt; see the notes after the results.", "values": {"band_gap_eV": 4.38, "gap_type": "indirect", "valence_top_at": "zone-boundary point k = (0, 0, 0.5)", "conduction_bottom_at": "zone-boundary point k = (0.5, 0.5, 0)", "least_direct_gap_eV": 4.43, "least_direct_gap_at": "zone-boundary point k = (0.5, 0.5, 0)"}, "structure": {"cell": {"a": 6.454, "b": 6.964, "c": 10.195, "alpha": 79.79, "beta": 81.82, "gamma": 74.73}, "sites": [["N", "2i", 0.2203, 0.7392, 0.0565], ["N", "2i", 0.3482, 0.7001, 0.1565], ["H", "2i", 0.0439, 0.4713, 0.3733], ["H", "2i", 0.0166, 0.7972, 0.4398], ["H", "2i", 0.1158, 0.9043, 0.7611], ["H", "2i", 0.1156, 0.5553, 0.9555], ["H", "2i", 0.224, 0.3845, 0.7889], ["H", "2i", 0.3024, 0.9781, 0.8006], ["H", "2i", 0.3528, 0.9139, 0.4151], ["H", "2i", 0.3883, 0.822, 0.1841], ["H", "2i", 0.3833, 0.2225, 0.4174], ["Ni", "1a", 0, 0, 0], ["C", "2i", 0.1001, 0.5842, 0.6165], ["C", "2i", 0.1341, 0.7346, 0.5121], ["C", "2i", 0.2063, 0.5624, 0.034], ["C", "2i", 0.2511, 0.5028, 0.7083], ["C", "2i", 0.3187, 0.1924, 0.1205], ["C", "2i", 0.3197, 0.4046, 0.1216], ["C", "2i", 0.322, 0.8019, 0.4989], ["C", "2i", 0.4135, 0.5009, 0.1991], ["C", "2i", 0.436, 0.5759, 0.6985], ["C", "2i", 0.4713, 0.7242, 0.5921], ["O", "2i", 0.1428, 0.0091, 0.8021], ["O", "2i", 0.1944, 0.1699, 0.042], ["O", "2i", 0.4318, 0.0509, 0.1956]], "relaxed_in": "r²SCAN+rVV10", "starting_structure": "a measured one from the Crystallography Open Database"}, "ground_state": {"method": "r²SCAN+rVV10", "program": "dft", "energy_above_hull_meV_per_atom": 189, "band_gap_eV": 3.18, "magnetic_order": "ferromagnetic", "kind_of_order_is_decided_in_this_method": false}, "notes_on_the_results": {"notes": ["Both edges belong to the minority spin.", "The remaining notes are on the crystal's structure and ground state.", "Its volume ends 5% smaller than in the measured structure from which it began. The calculation leaves out thermal and zero-point expansion.", "The magnetic order is undecided, since the lowest states are too close to rank with confidence."]}, "run_times": {"this_property": ["HSE06 single point with band energies (49 atoms, 18 k-points, bands at 6 k-points, spin-polarised): 70 s on 16 vCPUs (AMD EPYC)."]}}